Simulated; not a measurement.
{"material": "amorphous SiO₂/largely crystalline HfO₂ with an oxide layer of 50% Tc and 50% Y, at 3.6×10¹⁴ cations/cm²", "family": "thinner and thicker dipole layers between amorphous silica and largely crystalline hafnia", "design": {"dopant": "Tc", "codopant": "Y", "share": 50, "cations": 4}, "added_cations_1e14_per_cm2": {"Tc": 1.81, "Y": 1.81}, "method": "Learned potentials made this structure. NEP89 quenched the two films, and PET-MAD relaxed them, and then, with every mass set to 25 u, melted the middle of the stack at 5000 K, held it at 3200 K for 4.5 ps, cooled it to 1400 K in 9 ps and then to 100 K, and relaxed it. r²SCAN at 500 eV (PAW, Γ point, dipole correction) then relaxed it for up to 12 steps, towards 0.12 eV/Å. Atoms tagged 0 stayed where the potentials put them, and those tagged 2 moved as one body. The undoped stacks' and crystalline oxides' values were calculated beforehand in the DFT code, with the same PAW files. A threshold shift is the vacuum step of a blank, which is the same stack with a layer of HfO₂, less this stack's. In trials with Tc alone, at eight cations a cell, no chain of bonds joined the silica to the hafnia in 8 of 11 cells. The shift of such a cell is that of two separate faces with the oxide between them, and not of a bonded gate stack. The blank's layer has as many cations as this one. What HSE06 adds to the blank is taken from a blank with eight. No cell was tested for whether bonds still join the silica to the hafnia.", "check_against_measurements": "At this dose the method failed its check. With La, Al and Y, mean shifts from the blank were 0.165 V off, where predicting no shift gives 0.166, though the three came out in the measured order. From the stack with no layer, which wasn't the check's zero, they were 0.05 V off. The measured values were interpolated or scaled from other doses, and the other elements and quantities are unchecked at this one. No measured shift was compared for Tc. Measured with Y alone, in other stacks: −0.14 V for 0.1 nm of its oxide, and −0.22 V for 0.7 nm (Zheng et al., IEEE Transactions on Electron Devices, 2022).", "limits": "There is no silicon channel, gate metal or fixed charge, and the layer was put at the interface by hand. The potentials have no explicit long-range electrostatics. PET-MAD's energies favour large dipoles more than r²SCAN's do, so it probably exaggerates differences between layers. The slab's free faces can set its gap. The melt's height is fixed by an assumed volume for each oxide, which the added thickness mostly repeats.", "note": "This is one small glass. Its step scatters from glass to glass by 0.6 to 1.2 V, depending on the layer, so only the mean of many is a prediction. A state's shares are as the DFT code divides it among the atoms, and another division would give other shares.", "zero_of_the_shifts": "The blank only adds HfO₂ to HfO₂, which should shift nothing, yet its vacuum step lies 0.21 ± 0.05 V from that of the stack with no layer, for an unknown cause. So the zero of these shifts is unsure by about that much, and those from the blank were mostly more negative than the measured ones.", "threshold_shift_of_all_cells_V": {"mean": -0.266, "standard_error": 0.083, "cells": 114, "mean_from_the_stack_with_no_layer": -0.044}, "r2SCAN": {"vacuum_step_hafnia_less_silica_eV": -0.087, "slab_gap_eV": 0.565, "highest_filled_state_shares": {"O": 0.96, "Si": 0.0, "Hf": 0.04, "Y": 0.0, "Tc": 0.0}, "lowest_empty_state_shares": {"O": 0.48, "Si": 0.0, "Hf": 0.02, "Y": 0.01, "Tc": 0.49}, "threshold_shift_V": -0.577, "largest_force_left_eV_per_angstrom": 0.208, "dopants": {"Tc": {"effective_coordination_number": 4.11, "oxygen_bond_angstrom": 1.75, "share_of_its_oxygens_on_Si": 0.0, "share_of_its_oxygens_on_Hf": 0.56}, "Y": {"effective_coordination_number": 5.56, "oxygen_bond_angstrom": 2.28, "share_of_its_oxygens_on_Si": 0.33, "share_of_its_oxygens_on_Hf": 0.75}}, "Si_O_Si_bridges": 44, "oxygens_on_one_Si": 8, "O_O_bonds": 0}, "structure_from_the_learned_potentials": {"cell_angstrom": [10.5, 10.5, 29.0], "elements": "O O O O O O O O O Si O O Si Si O Si Si Si O O O O O O O Si O O O O O Si O O O O O O O O O O Si Si Si O Si O O O Si O O O Si Si O O Si Si Si O Si O Si Si O O Si O Si Si O Hf O O Hf Hf Hf O O Hf Hf O O O O Hf O O O O Hf Hf Hf Hf Hf O O O O Hf Hf O O O Hf O Hf O O O Hf Hf O O Hf O O Hf O Hf O O O Hf Hf O O O O O O Hf O O O O O O O O O O Y Tc O O O O O O O Y O O Tc O", "tags": "01101110110101000101001000100111001000011100110111111101000100000100111121112212122111121122111111222112222212221121222222121221111122122212111111111111111111", "positions_angstrom": [[2.528, 2.356, 7.982], [2.318, 9.321, 10.775], [8.355, 9.691, 10.98], [9.384, 2.866, 5.709], [1.134, 3.013, 12.959], [9.493, 2.62, 11.602], [2.675, 5.774, 13.994], [5.701, 1.542, 8.367], [7.709, 2.587, 9.714], [1.621, 7.937, 10.159], [9.777, 0.232, 5.979], [1.873, 6.798, 11.238], [1.121, 2.605, 8.756], [5.0, 0.734, 13.273], [4.651, 5.591, 5.439], [5.046, 5.304, 8.593], [5.757, 1.38, 6.754], [9.074, 8.82, 9.775], [10.267, 6.33, 7.794], [7.147, 3.93, 11.861], [6.161, 8.542, 8.097], [0.676, 4.146, 8.599], [0.748, 3.942, 15.408], [8.3, 8.687, 6.427], [2.06, 7.514, 8.58], [2.782, 2.344, 6.363], [0.877, 0.603, 12.112], [6.246, 7.569, 5.654], [6.214, 5.723, 7.562], [6.222, 10.344, 12.692], [10.49, 8.212, 10.254], [8.399, 3.547, 10.832], [2.756, 3.814, 5.675], [6.211, 10.37, 6.28], [5.43, 2.122, 10.938], [10.495, 1.789, 7.914], [9.468, 9.701, 8.433], [2.093, 6.323, 6.27], [4.251, 1.66, 6.141], [6.025, 8.569, 10.866], [1.284, 2.318, 10.317], [7.997, 7.586, 9.514], [6.706, 8.83, 6.6], [8.045, 3.649, 6.295], [2.244, 10.191, 12.173], [4.382, 4.247, 12.272], [3.29, 5.213, 6.258], [7.638, 8.169, 13.059], [5.163, 8.561, 15.165], [5.215, 6.567, 9.608], [1.582, 2.912, 14.506], [5.515, 4.002, 9.363], [1.998, 9.289, 13.513], [4.941, 3.241, 16.512], [1.117, 7.121, 7.309], [5.661, 3.236, 12.109], [1.428, 1.684, 5.714], [7.371, 4.934, 5.467], [9.78, 4.975, 8.561], [0.535, 2.135, 11.738], [6.162, 5.963, 5.956], [6.855, 2.518, 6.319], [9.676, 9.382, 6.862], [8.59, 4.231, 7.735], [10.389, 1.69, 6.283], [6.342, 7.758, 9.502], [3.717, 4.89, 7.788], [0.492, 8.458, 6.617], [7.08, 9.202, 11.929], [9.14, 4.826, 10.101], [6.104, 2.522, 9.534], [3.812, 4.668, 13.757], [3.687, 9.019, 23.561], [0.999, 9.841, 15.611], [0.11, 9.983, 17.451], [5.187, 5.193, 14.434], [1.938, 2.618, 23.131], [1.939, 7.867, 23.128], [0.734, 5.847, 16.115], [7.19, 6.578, 23.497], [0.301, 5.318, 19.904], [3.687, 5.203, 22.03], [5.438, 7.866, 23.129], [2.671, 10.151, 16.972], [9.894, 9.151, 14.714], [5.228, 0.61, 17.289], [8.334, 8.332, 18.821], [0.192, 10.453, 22.03], [8.239, 1.139, 17.699], [7.574, 8.746, 16.385], [0.186, 3.768, 23.554], [5.437, 9.333, 21.741], [4.016, 4.076, 18.259], [5.355, 0.945, 19.415], [6.894, 7.218, 17.739], [1.82, 9.713, 18.886], [6.213, 4.67, 15.956], [7.163, 0.117, 19.829], [0.189, 6.579, 23.497], [3.69, 1.328, 23.503], [1.939, 4.082, 21.739], [8.53, 7.758, 14.763], [3.58, 1.588, 16.319], [8.941, 9.337, 21.737], [1.94, 1.356, 21.549], [8.942, 6.608, 21.543], [8.938, 2.616, 23.124], [0.189, 9.02, 23.555], [9.034, 10.159, 18.967], [7.186, 3.767, 23.55], [5.435, 1.354, 21.543], [7.19, 1.327, 23.494], [9.379, 6.633, 19.375], [1.962, 6.428, 19.446], [5.438, 6.605, 21.545], [1.785, 1.388, 15.141], [5.437, 2.617, 23.124], [8.938, 4.085, 21.736], [8.944, 1.357, 21.541], [0.188, 5.202, 22.029], [1.941, 6.604, 21.545], [7.189, 10.451, 22.028], [7.082, 0.327, 15.299], [3.688, 3.77, 23.556], [0.217, 0.059, 19.916], [7.187, 5.202, 22.028], [3.688, 10.452, 22.034], [2.771, 2.618, 17.785], [3.622, 0.55, 12.403], [5.48, 8.652, 17.683], [3.533, 5.206, 19.865], [3.578, 0.076, 19.786], [1.941, 9.331, 21.737], [8.94, 7.869, 23.125], [0.537, 7.98, 19.396], [3.688, 6.577, 23.5], [0.189, 1.328, 23.5], [5.436, 4.084, 21.734], [2.97, 8.043, 18.755], [7.189, 9.018, 23.554], [7.539, 5.885, 19.101], [1.617, 7.796, 15.764], [5.222, 5.804, 17.353], [9.909, 6.22, 17.426], [1.305, 7.23, 13.243], [5.972, 9.821, 16.064], [4.58, 0.447, 14.834], [2.367, 5.695, 17.454], [9.787, 1.405, 15.416], [7.885, 3.428, 15.982], [5.251, 2.856, 19.168], [5.603, 2.264, 13.408], [3.195, 3.311, 14.53], [3.638, 7.584, 16.768], [10.135, 3.05, 17.653], [7.45, 6.307, 15.971], [9.04, 2.29, 16.649], [10.062, 6.454, 14.472]]}, "structure_after_r2SCAN": {"cell_angstrom": [10.5, 10.5, 29.0], "elements": "O O O O O O O O O Si O O Si Si O Si Si Si O O O O O O O Si O O O O O Si O O O O O O O O O O Si Si Si O Si O O O Si O O O Si Si O O Si Si Si O Si O Si Si O O Si O Si Si O Hf O O Hf Hf Hf O O Hf Hf O O O O Hf O O O O Hf Hf Hf Hf Hf O O O O Hf Hf O O O Hf O Hf O O O Hf Hf O O Hf O O Hf O Hf O O O Hf Hf O O O O O O Hf O O O O O O O O O O Y Tc O O O O O O O Y O O Tc O", "tags": "01101110110101000101001000100111001000011100110111111101000100000100111121112212122111121122111111222112222212221121222222121221111122122212111111111111111111", "positions_angstrom": [[2.528, 2.356, 7.982], [2.459, 9.238, 10.71], [8.457, 9.642, 10.952], [9.384, 2.866, 5.709], [1.302, 2.775, 12.965], [9.607, 2.52, 11.584], [2.611, 5.472, 13.965], [5.701, 1.542, 8.367], [7.754, 2.554, 9.715], [1.679, 7.892, 10.148], [9.777, 0.232, 5.979], [1.919, 6.722, 11.182], [1.121, 2.605, 8.756], [5.177, 0.59, 13.23], [4.651, 5.591, 5.439], [5.046, 5.304, 8.593], [5.757, 1.38, 6.754], [9.136, 8.772, 9.748], [10.267, 6.33, 7.794], [7.288, 3.832, 11.925], [6.161, 8.542, 8.097], [0.676, 4.146, 8.599], [0.886, 3.54, 15.42], [8.3, 8.687, 6.427], [2.06, 7.514, 8.58], [2.782, 2.344, 6.363], [1.023, 0.448, 12.039], [6.246, 7.569, 5.654], [6.214, 5.723, 7.562], [6.431, 10.277, 12.634], [10.554, 8.184, 10.229], [8.503, 3.463, 10.842], [2.756, 3.814, 5.675], [6.211, 10.37, 6.28], [5.497, 2.112, 10.936], [10.495, 1.789, 7.914], [9.468, 9.701, 8.433], [2.093, 6.323, 6.27], [4.251, 1.66, 6.141], [6.106, 8.517, 10.858], [1.345, 2.268, 10.295], [8.043, 7.548, 9.465], [6.706, 8.83, 6.6], [8.045, 3.649, 6.295], [2.428, 10.085, 12.116], [4.601, 4.209, 12.414], [3.29, 5.213, 6.258], [7.799, 7.985, 12.934], [5.455, 8.256, 14.917], [5.228, 6.562, 9.605], [1.782, 2.595, 14.496], [5.558, 4.005, 9.352], [2.266, 9.148, 13.427], [5.344, 2.706, 16.314], [1.117, 7.121, 7.309], [5.803, 3.142, 12.146], [1.428, 1.684, 5.714], [7.371, 4.934, 5.467], [9.78, 4.975, 8.561], [0.644, 1.988, 11.72], [6.162, 5.963, 5.956], [6.855, 2.518, 6.319], [9.676, 9.382, 6.862], [8.59, 4.231, 7.735], [10.389, 1.69, 6.283], [6.383, 7.73, 9.479], [3.717, 4.89, 7.788], [0.492, 8.458, 6.617], [7.222, 9.091, 11.89], [9.18, 4.779, 10.117], [6.145, 2.525, 9.521], [3.866, 4.5, 13.848], [4.261, 8.442, 23.377], [1.276, 9.478, 15.509], [0.309, 9.496, 17.222], [5.032, 5.169, 14.765], [2.512, 2.041, 22.947], [2.512, 7.29, 22.945], [1.006, 5.492, 15.936], [7.764, 6.001, 23.314], [0.838, 4.805, 19.67], [4.261, 4.626, 21.846], [6.012, 7.289, 22.946], [2.939, 9.853, 16.903], [10.296, 8.659, 14.411], [5.624, 0.004, 17.17], [8.83, 7.837, 18.649], [0.765, 9.876, 21.846], [8.561, 0.629, 17.573], [7.988, 8.314, 16.204], [0.76, 3.192, 23.37], [6.011, 8.756, 21.557], [4.737, 3.461, 18.248], [5.94, 0.369, 19.309], [7.492, 6.619, 17.564], [2.433, 9.166, 18.793], [6.494, 4.201, 15.719], [7.68, -0.478, 19.674], [0.763, 6.002, 23.313], [4.263, 0.752, 23.319], [2.512, 3.506, 21.555], [8.807, 7.38, 14.524], [3.844, 1.146, 16.268], [9.514, 8.76, 21.553], [2.514, 0.779, 21.365], [9.515, 6.031, 21.359], [9.512, 2.039, 22.94], [0.763, 8.444, 23.371], [9.563, 9.651, 18.83], [7.759, 3.19, 23.366], [6.009, 0.777, 21.359], [7.763, 0.75, 23.31], [9.913, 6.158, 19.262], [2.51, 5.886, 19.235], [6.012, 6.028, 21.362], [2.056, 1.086, 15.112], [6.01, 2.04, 22.94], [9.511, 3.509, 21.552], [9.518, 0.78, 21.357], [0.761, 4.625, 21.845], [2.514, 6.028, 21.362], [7.762, 9.874, 21.844], [7.382, -0.181, 15.107], [4.262, 3.193, 23.373], [0.795, -0.508, 19.722], [7.761, 4.626, 21.845], [4.262, 9.875, 21.851], [3.339, 2.135, 17.881], [3.798, 0.47, 12.341], [5.942, 7.956, 17.391], [4.091, 4.681, 19.675], [4.163, -0.537, 19.63], [2.515, 8.754, 21.553], [9.513, 7.292, 22.942], [1.1, 7.445, 19.209], [4.262, 6.001, 23.317], [0.762, 0.751, 23.317], [6.01, 3.507, 21.551], [3.509, 7.487, 18.448], [7.762, 8.442, 23.37], [8.066, 5.382, 19.011], [1.971, 7.479, 15.623], [5.843, 5.136, 17.337], [10.114, 5.875, 17.198], [1.424, 7.121, 13.204], [6.34, 9.304, 15.96], [4.827, 0.147, 14.743], [2.692, 5.264, 17.186], [10.054, 0.927, 15.272], [8.232, 3.002, 15.987], [6.044, 2.272, 18.997], [5.776, 2.139, 13.421], [3.363, 3.077, 14.528], [4.072, 6.871, 16.428], [10.537, 2.423, 17.584], [7.726, 5.851, 15.634], [9.377, 1.799, 16.568], [10.296, 6.046, 14.292]]}, "run_times": ["melt and quench of 2 cells with the learned potential PET-MAD, 64 runs (158 atoms): 2,080 to 5,128 s each on 4 vCPUs (AMD EPYC, Intel Xeon).", "r²SCAN relaxation, 128 runs (158 atoms): 125 to 677 s each on 16 vCPUs (AMD EPYC, Intel Xeon).", "HSE06 single point, 3 runs (158 atoms): 720 to 1,061 s each on 16 vCPUs (AMD EPYC)."]}